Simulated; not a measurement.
{"material": "amorphous SiO₂/largely crystalline HfO₂ with an oxide layer of 50% V and 50% W", "family": "dipole layers between amorphous silica and largely crystalline hafnia", "design": {"dopant": "V", "codopant": "W", "share": 50}, "added_cations_1e14_per_cm2": {"V": 3.63, "W": 3.63}, "method": "Learned potentials made this structure. NEP89 quenched the two films, and PET-MAD relaxed them, and then, with every mass set to 25 u, melted the middle of the stack at 5000 K, held it at 3200 K for 4.5 ps, cooled it to 1400 K in 9 ps and then to 100 K, and relaxed it. r²SCAN at 500 eV (PAW, Γ point, dipole correction) then relaxed it for up to 12 steps, towards 0.12 eV/Å. Atoms tagged 0 stayed where the potentials put them, and those tagged 2 moved as one body. The undoped stacks' and crystalline oxides' values were calculated beforehand in the DFT code, with the same PAW files. A threshold shift is the vacuum step of a blank, which is the same stack with a layer of HfO₂, less this stack's. Each film's order is measured by the strongest Bragg peak of its outermost 12 cations, which is 1 in a perfect crystal. With only that many atoms, even a glass has a sizeable peak by chance. They are mostly atoms that are held during the melt, so either film can be less ordered nearer the layer. A cell counts only if a chain of bonds to oxygen joins the silica to the hafnia. By our own rule, a bond is within 1.25 times the sum of two covalent radii, or 3.1 Å for Ag, Cd, Hg, Tl, Pb, Bi and Po. This test wasn't applied to the blank's cells, or to those of the check against measurements.", "check_against_measurements": "This method missed its check: for six elements, differences between mean shifts were 0.32 V off, where 0.25 was allowed and predicting no change gives 0.44. That supports a large change's direction, and not its size. The other quantities are unchecked. No measured shift was compared for V. No measured shift was compared for W.", "limits": "There is no silicon channel, gate metal or fixed charge, and the layer was put at the interface by hand. The potentials have no explicit long-range electrostatics. PET-MAD's energies favour large dipoles more than r²SCAN's do, so it probably exaggerates differences between layers. The slab's free faces can set its gap. The melt's height is fixed by an assumed volume for each oxide, which the added thickness mostly repeats.", "zero_of_the_shifts": "The blank only adds HfO₂ to HfO₂, which should shift nothing, yet its vacuum step lies 0.26 ± 0.05 V from that of the stack with no layer, for an unknown cause. So the zero of these shifts is unsure by about that much, and those from the blank were mostly more negative than the measured ones. This layer's mean shift is negative from the blank and positive from the stack with no layer, so the calculation doesn't show which way it moves a threshold.", "threshold_shift_of_all_cells_V": {"mean": -0.227, "standard_error": 0.069, "cells": 107, "mean_from_the_stack_with_no_layer": 0.031}, "r2SCAN": {"vacuum_step_hafnia_less_silica_eV": -0.277, "slab_gap_eV": 1.615, "highest_filled_state_shares": {"Si": 0.0, "O": 0.96, "Hf": 0.04, "V": 0.0, "W": 0.0}, "lowest_empty_state_shares": {"Si": 0.0, "O": 0.26, "Hf": 0.03, "V": 0.7, "W": 0.01}, "threshold_shift_V": -1.25, "largest_force_left_eV_per_angstrom": 0.098, "dopants": {"V": {"effective_coordination_number": 3.89, "oxygen_bond_angstrom": 1.726, "share_of_its_oxygens_on_Si": 0.2, "share_of_its_oxygens_on_Hf": 0.53}, "W": {"effective_coordination_number": 4.74, "oxygen_bond_angstrom": 1.847, "share_of_its_oxygens_on_Si": 0.18, "share_of_its_oxygens_on_Hf": 0.47}}, "strongest_Bragg_peak_of_the_outermost": {"Hf": 1.0, "Si": 0.55}, "fewest_bonds_to_cut_to_part_the_films": 7, "Si_O_Si_bridges": 42, "oxygens_on_one_Si": 12, "O_O_bonds": 0}, "structure_from_the_learned_potentials": {"cell_angstrom": [10.5, 10.5, 31.0], "elements": "Si Si O O Si O Si O Si Si O O O O O O Si O O Si O O Si O O O O O Si O O O O Si O O Si Si O O Si O Si Si O O Si Si O O O O O O Si O O O O O O O Si O O Si O Si Si O O Si O O O Hf Hf O Hf Hf O Hf Hf O O O O O O Hf O O O O O O O O O Hf Hf O O O Hf Hf O O O Hf O O O O Hf O Hf O O Hf Hf O Hf Hf Hf Hf O O O O O Hf O Hf O O O O O Hf O O O Hf O V O O O O O W O O W O O O O O V O O O O O V O W O V W O O", "tags": "101011110001111000100001101100000001100111100011101010011100011000010001112212221112122122111221222121121112122221211122121121211122221121211122111111111111111111111111111111", "positions_angstrom": [[0.701, 3.637, 12.226], [3.743, 7.962, 6.523], [9.573, 7.554, 13.78], [6.683, 7.696, 8.418], [2.321, 5.266, 14.024], [1.243, 7.668, 9.931], [6.087, 8.381, 11.554], [2.705, 5.595, 9.539], [7.82, 4.75, 7.576], [2.595, 2.684, 7.852], [5.491, 1.182, 6.689], [1.395, 10.26, 12.642], [3.39, 1.226, 17.842], [2.999, 8.838, 14.059], [5.879, 9.747, 10.708], [7.615, 5.301, 9.094], [2.109, 6.927, 8.832], [10.08, 1.79, 8.689], [6.229, 6.901, 10.814], [6.416, 6.373, 9.302], [4.412, 10.348, 8.651], [3.906, 3.559, 8.172], [4.159, 0.345, 7.115], [7.342, 8.422, 12.555], [0.752, 9.034, 15.252], [9.396, 4.462, 7.413], [3.726, 0.704, 13.197], [4.266, 1.451, 10.858], [6.806, 7.455, 6.806], [1.114, 6.364, 7.7], [6.284, 1.548, 9.186], [2.072, 2.208, 9.289], [2.573, 7.153, 5.671], [4.028, 4.717, 9.292], [5.128, 5.672, 8.64], [0.367, 3.796, 10.61], [10.275, 8.332, 9.879], [6.64, 1.864, 7.62], [7.368, 5.939, 6.55], [2.08, 2.619, 12.263], [0.121, 0.03, 11.717], [1.367, 5.024, 12.737], [8.943, 8.383, 12.536], [9.496, 8.738, 6.878], [3.752, 9.564, 6.223], [1.523, 3.654, 7.179], [2.501, 10.366, 13.806], [0.53, 2.336, 9.879], [4.656, 4.38, 10.744], [0.493, 5.216, 5.483], [7.85, 2.705, 14.993], [6.892, 3.44, 7.343], [9.817, 3.522, 13.194], [9.544, 8.254, 8.439], [1.056, 6.641, 6.108], [9.381, 7.733, 11.094], [0.131, 9.858, 10.248], [0.027, 1.562, 11.256], [3.296, 7.754, 8.087], [2.926, 1.389, 6.962], [8.011, 1.134, 7.223], [9.376, 9.951, 12.557], [3.622, 2.021, 12.26], [10.473, 7.84, 5.926], [5.292, 7.533, 6.19], [9.605, 1.288, 7.195], [10.063, 10.273, 6.813], [5.208, 0.531, 9.903], [0.107, 3.94, 6.475], [7.954, 8.522, 6.336], [10.096, 2.412, 6.086], [8.373, 3.887, 13.953], [0.196, 7.245, 19.442], [7.891, 7.652, 16.222], [1.892, 4.04, 23.7], [8.612, 0.539, 25.082], [5.286, 4.8, 12.551], [4.61, 7.545, 23.506], [3.365, 0.542, 25.092], [6.026, 2.291, 23.981], [5.677, 8.998, 21.785], [1.753, 8.722, 19.509], [0.675, 3.155, 18.161], [9.862, 4.044, 23.496], [0.597, 2.368, 21.873], [9.861, 0.542, 23.5], [4.661, 2.295, 25.458], [0.113, 4.646, 19.497], [4.611, 0.545, 23.504], [0.778, 5.792, 23.982], [6.03, 9.063, 18.17], [8.018, 0.307, 20.427], [2.493, 3.94, 14.907], [9.86, 7.543, 23.497], [1.891, 7.544, 23.702], [3.621, 2.557, 20.305], [9.909, 2.294, 25.456], [7.469, 9.292, 25.506], [7.468, 5.787, 25.511], [6.964, 2.161, 20.134], [6.026, 9.292, 23.984], [3.389, 5.52, 21.284], [5.962, 2.453, 21.848], [2.218, 2.292, 25.517], [9.781, 7.399, 21.311], [9.997, 0.874, 20.981], [0.023, 1.655, 19.288], [2.219, 9.292, 25.516], [0.008, 9.33, 21.225], [3.363, 7.542, 25.093], [7.14, 0.541, 23.69], [4.611, 4.049, 23.506], [1.891, 0.542, 23.703], [5.453, 0.647, 19.89], [0.778, 2.291, 23.985], [10.349, 7.146, 16.825], [6.638, 9.351, 20.123], [8.387, 5.243, 14.951], [9.91, 9.288, 25.456], [8.614, 7.538, 25.083], [7.014, 5.94, 20.106], [7.467, 2.289, 25.505], [2.948, 2.481, 16.162], [4.205, 7.318, 21.515], [0.777, 9.291, 23.985], [10.092, 4.119, 21.419], [7.141, 4.042, 23.691], [2.584, 8.292, 21.215], [8.684, 2.704, 20.956], [9.504, 0.141, 16.29], [7.137, 7.54, 23.698], [3.363, 4.041, 25.092], [9.91, 5.789, 25.453], [8.614, 4.039, 25.081], [7.98, 7.86, 20.416], [8.362, 5.916, 18.384], [4.66, 5.792, 25.468], [3.713, 9.419, 18.924], [2.218, 5.792, 25.512], [4.652, 4.041, 21.371], [0.536, 5.877, 21.918], [2.502, 3.602, 17.718], [4.662, 9.294, 25.462], [6.024, 5.789, 23.989], [2.182, 0.615, 15.193], [0.573, 0.114, 16.439], [4.579, 3.086, 13.013], [5.773, 6.465, 17.387], [10.297, 4.659, 17.08], [5.378, 7.263, 19.784], [5.065, 2.461, 16.042], [4.642, 8.086, 14.379], [6.844, 4.35, 16.792], [4.13, 7.937, 16.22], [4.598, 7.886, 18.02], [2.968, 7.22, 18.558], [6.138, 4.111, 19.832], [2.115, 0.257, 20.277], [5.903, 5.776, 21.853], [7.114, 2.033, 17.943], [6.712, 2.719, 16.438], [1.554, 6.477, 14.838], [5.939, 6.516, 14.623], [3.78, 5.835, 13.564], [0.983, 9.8, 17.871], [5.683, 9.376, 14.636], [0.196, 7.494, 15.191], [0.886, 1.926, 16.604], [3.625, 0.906, 19.541], [4.831, 8.016, 12.485], [10.033, 5.917, 18.21], [7.079, 6.17, 16.018], [7.188, 4.289, 12.899], [8.604, 5.561, 21.226]]}, "structure_after_r2SCAN": {"cell_angstrom": [10.5, 10.5, 31.0], "elements": "Si Si O O Si O Si O Si Si O O O O O O Si O O Si O O Si O O O O O Si O O O O Si O O Si Si O O Si O Si Si O O Si Si O O O O O O Si O O O O O O O Si O O Si O Si Si O O Si O O O Hf Hf O Hf Hf O Hf Hf O O O O O O Hf O O O O O O O O O Hf Hf O O O Hf Hf O O O Hf O O O O Hf O Hf O O Hf Hf O Hf Hf Hf Hf O O O O O Hf O Hf O O O O O Hf O O O Hf O V O O O O O W O O W O O O O O V O O O O O V O W O V W O O", "tags": "101011110001111000100001101100000001100111100011101010011100011000010001112212221112122122111221222121121112122221211122121121211122221121211122111111111111111111111111111111", "positions_angstrom": [[0.744, 3.644, 12.19], [3.743, 7.962, 6.523], [9.566, 7.5, 13.728], [6.683, 7.696, 8.418], [2.346, 5.261, 13.977], [1.251, 7.682, 9.926], [6.101, 8.391, 11.53], [2.703, 5.593, 9.533], [7.82, 4.75, 7.576], [2.595, 2.684, 7.852], [5.491, 1.182, 6.689], [1.468, 10.228, 12.526], [3.412, 1.106, 17.676], [3.025, 8.808, 13.999], [5.912, 9.754, 10.676], [7.615, 5.301, 9.094], [2.109, 6.927, 8.832], [10.08, 1.79, 8.689], [6.262, 6.899, 10.814], [6.416, 6.373, 9.302], [4.412, 10.348, 8.651], [3.906, 3.559, 8.172], [4.159, 0.345, 7.115], [7.35, 8.453, 12.534], [0.742, 9.022, 15.162], [9.396, 4.462, 7.413], [3.762, 0.708, 13.173], [4.273, 1.449, 10.835], [6.806, 7.455, 6.806], [1.114, 6.364, 7.7], [6.284, 1.548, 9.186], [2.072, 2.208, 9.289], [2.573, 7.153, 5.671], [4.028, 4.717, 9.292], [5.128, 5.672, 8.64], [0.38, 3.798, 10.579], [10.278, 8.33, 9.87], [6.64, 1.864, 7.62], [7.368, 5.939, 6.55], [2.112, 2.618, 12.222], [0.145, 0.018, 11.684], [1.405, 5.036, 12.677], [8.95, 8.378, 12.517], [9.496, 8.738, 6.878], [3.752, 9.564, 6.223], [1.523, 3.654, 7.179], [2.537, 10.325, 13.724], [0.533, 2.332, 9.875], [4.663, 4.388, 10.74], [0.493, 5.216, 5.483], [7.902, 2.619, 14.869], [6.892, 3.44, 7.343], [9.871, 3.496, 13.142], [9.544, 8.254, 8.439], [1.056, 6.641, 6.108], [9.371, 7.731, 11.069], [0.107, 9.862, 10.211], [0.044, 1.552, 11.242], [3.296, 7.754, 8.087], [2.926, 1.389, 6.962], [8.011, 1.134, 7.223], [9.431, 9.931, 12.561], [3.653, 2.028, 12.241], [10.473, 7.84, 5.926], [5.292, 7.533, 6.19], [9.605, 1.288, 7.195], [10.063, 10.273, 6.813], [5.217, 0.528, 9.896], [0.107, 3.94, 6.475], [7.954, 8.522, 6.336], [10.096, 2.412, 6.086], [8.418, 3.84, 13.879], [0.222, 7.113, 19.289], [7.892, 7.606, 16.127], [1.948, 3.894, 23.54], [8.667, 0.393, 24.922], [5.337, 4.798, 12.541], [4.666, 7.399, 23.346], [3.42, 0.395, 24.931], [6.081, 2.145, 23.821], [5.743, 8.85, 21.611], [1.762, 8.619, 19.401], [0.784, 3.102, 18.039], [9.918, 3.898, 23.336], [0.646, 2.235, 21.71], [9.917, 0.396, 23.339], [4.716, 2.149, 25.298], [0.09, 4.54, 19.354], [4.666, 0.399, 23.344], [0.834, 5.645, 23.821], [6.026, 8.919, 18.01], [8.069, 0.166, 20.235], [2.522, 3.913, 14.819], [9.915, 7.397, 23.336], [1.947, 7.397, 23.541], [3.666, 2.441, 20.124], [9.965, 2.148, 25.296], [7.525, 9.146, 25.345], [7.524, 5.641, 25.35], [7.002, 2.021, 19.984], [6.081, 9.145, 23.823], [3.434, 5.39, 21.148], [5.992, 2.31, 21.677], [2.274, 2.146, 25.357], [9.802, 7.251, 21.179], [10.05, 0.756, 20.8], [0.074, 1.593, 19.134], [2.275, 9.146, 25.356], [0.06, 9.182, 21.011], [3.419, 7.396, 24.933], [7.196, 0.395, 23.53], [4.666, 3.903, 23.346], [1.946, 0.396, 23.543], [5.479, 0.498, 19.738], [0.834, 2.145, 23.825], [10.319, 7.105, 16.722], [6.696, 9.214, 19.955], [8.45, 5.186, 14.871], [9.966, 9.142, 25.296], [8.67, 7.392, 24.922], [7.058, 5.804, 19.954], [7.523, 2.143, 25.344], [3.007, 2.413, 16.028], [4.241, 7.184, 21.372], [0.833, 9.145, 23.824], [10.112, 3.967, 21.287], [7.197, 3.896, 23.531], [2.642, 8.202, 21.078], [8.711, 2.546, 20.827], [9.499, 0.104, 16.22], [7.193, 7.393, 23.538], [3.419, 3.895, 24.932], [9.965, 5.643, 25.293], [8.669, 3.893, 24.92], [8.022, 7.717, 20.252], [8.377, 5.775, 18.196], [4.716, 5.646, 25.308], [3.708, 9.296, 18.728], [2.273, 5.646, 25.352], [4.709, 3.918, 21.219], [0.566, 5.731, 21.748], [2.62, 3.518, 17.595], [4.718, 9.148, 25.302], [6.079, 5.643, 23.829], [2.154, 0.573, 15.092], [0.571, 0.081, 16.354], [4.616, 3.09, 12.99], [5.785, 6.344, 17.227], [10.45, 4.621, 16.926], [5.406, 7.126, 19.623], [5.097, 2.339, 15.874], [4.651, 8.0, 14.312], [6.831, 4.237, 16.616], [4.093, 7.729, 16.099], [4.586, 7.754, 17.91], [2.974, 7.073, 18.48], [6.197, 3.973, 19.676], [2.157, 0.156, 20.133], [5.95, 5.644, 21.688], [7.143, 1.93, 17.795], [6.742, 2.608, 16.288], [1.571, 6.455, 14.799], [6.008, 6.456, 14.476], [3.802, 5.842, 13.522], [0.99, 9.729, 17.768], [5.691, 9.28, 14.634], [0.202, 7.468, 15.122], [0.892, 1.901, 16.471], [3.662, 0.792, 19.379], [4.813, 8.03, 12.407], [10.064, 5.811, 18.094], [7.125, 6.106, 15.919], [7.235, 4.255, 12.826], [8.63, 5.421, 21.073]]}, "notes_on_the_results": {"note": "This is one small cell. Its step scatters from cell to cell by 0.6 to 1.2 V, depending on the layer, so only the mean of many is a prediction. A state's shares are as the DFT code divides it among the atoms, and another division would give other shares. In 26 of the 107 cells in the mean, cutting 3 bonds or fewer would part the two films. The other 81 have a mean shift of −0.27 ± 0.08 V."}, "run_times": ["melt and quench of 2 cells with the learned potential PET-MAD, 64 runs (174 atoms): 2,150 to 5,982 s each on 4 vCPUs (AMD EPYC, Intel Xeon).", "r²SCAN relaxation, 128 runs (174 atoms): 134 to 1,128 s each on 16 vCPUs (AMD EPYC, Intel Xeon).", "HSE06 single point (174 atoms): 727 s on 16 vCPUs (AMD EPYC)."]}